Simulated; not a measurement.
{"formula": "LaVO4", "space_group": "I4_1/amd", "property": "point defect", "of": {"defect": "Zr on La's site"}, "method": {"name": "HSE06 supercell at one k-point, with the atoms held where r²SCAN left them after a search in PBEsol, and corrected for its size", "program": "VASP 6.6.1, with our DFT code for the band gap and the permittivities, and pydefect 0.10.1 for the correction", "known_error": "Twenty donors' levels were 0.13 eV from measured ones on average, but the eight deeper than 0.1 eV were 0.3 off and the worst 1.2."}, "notes": ["Charges from +1 to −1 were calculated, in a supercell of 48 atoms whose images lie 9.9 Å apart. There, at one mean-value k-point, away from Γ, VASP relaxed nine defect structures with PBEsol, and then, with r²SCAN, the best at each charge that the defect held. A relaxation stops, often at its first step in the second functional, once it is predicted to gain under 4 meV more in the first or 8 meV in the second, and that gain is counted. One that runs out of steps may have up to 50 meV left. The size correction (after Kumagai and Oba) uses a static permittivity of 10.5 to 14.9 by axis.", "Where Zr has a partly filled d or f shell, its levels are less sure, since its structures and spins are r²SCAN's, and a hybrid too can misplace such a shell.", "In such a compound of V, HSE06's gap may be too wide as well as too narrow, and the levels' depths err with it.", "The remaining notes are on the crystal's structure and ground state.", "In our tests on thirteen oxides of pentavalent V, the gap in r²SCAN was from 13% narrower than the measured one to 30% wider, and more often wider."], "caution": "Some of these results are doubtful; see the notes after them.", "values": {"host_band_gap_eV": 4.58, "stable_charges": [1, 0], "further_charges_may_be_stable": true, "transition_levels": [{"charges": "+1/0", "above_valence_band_eV": 3.69, "below_conduction_band_eV": 0.9}]}, "structure": {"origin_choice": 2, "cell": {"a": 7.468, "c": 6.543}, "sites": [["La", "4a", 0, 0.75, 0.125], ["V", "4b", 0, 0.25, 0.375], ["O", "16h", 0, 0.0731, 0.2088]], "relaxed_in": "r²SCAN", "starting_structure": "a calculated one from the Materials Project"}, "ground_state": {"method": "r²SCAN", "program": "our DFT code", "energy_above_hull_meV_per_atom": 0, "magnetic_order": "none"}, "notes_on_the_results": {"notes": ["VASP then ran HSE06 on two of the defect's structures and on the perfect cell, with the atoms held. Those are the states that were stable in r²SCAN or might become so, and the hybrid hasn't tested any other charge. The valence-band top is the perfect cell's highest level, moved by r²SCAN's step from its k-point to the true top, and the gap of 4.6 eV is HSE06's by our DFT code.", "As the Fermi level rises through the gap, the defect's charge goes from +1 to 0. (+1/0) lies 3.69 eV above the valence-band top and 0.90 eV below the conduction-band bottom. No negative state was found to be stable in the gap (but no starting structure put a second electron into the first one's distortion).", "Counting from the valence-band top, the study from r²SCAN's energies, in the same gap, has (+1/0) at 3.71 eV. That study's energy at a charge of 0 isn't plain r²SCAN's, whose self-interaction tends to spread a carrier. The trapped electron's energy is taken from its orbital, as calculated in the same structure without that carrier.", "At a charge of +1, it has 8 O at 2.21 to 2.39 Å, where La had 8 O at 2.47 to 2.55 Å. At a charge of 0, with one unpaired electron and 93% of the atoms' spin on one V, it has 8 O at 2.19 to 2.47 Å, where La had 8 O at 2.47 to 2.55 Å.", "At a charge of 0, HSE06 leaves a force of 0.7 eV/Å, net of any in the perfect cell, on an atom, so that state might gain up to some tenths of an eV by relaxing. With self-interaction taken out, the study in r²SCAN traps an electron 0.87 eV from the conduction-band bottom, at a charge of 0. Methods can differ by half an eV or more on such a carrier, even on one structure.", "Places off the site weren't searched at a charge of +1, and so small an ion may lie lower at one. Only the nearest neighbours are listed, so longer bonds may be left out."]}, "run_times": {"this_property": ["Our DFT code, r²SCAN single point (12 atoms, 45 k-points): 4 s on 4 vCPUs (AMD EPYC).", "Our DFT code, HSE06 single point with band energies (12 atoms, 3×3×3 k-mesh, bands at 1 k-point): 13 s on 16 vCPUs (AMD EPYC).", "Our DFT code, r²SCAN single point with band energies (12 atoms, 5×5×5 k-mesh, bands at 4 k-points): 5 s on 4 vCPUs (AMD EPYC).", "Our DFT code, r²SCAN DFPT Γ-point phonons, permittivity and Born charges with their ground state (12 atoms, 45 k-points, 45-point k-mesh for the density and further k-points of its own for the field's response): 10 s on 16 vCPUs (AMD EPYC).", "pydefect, finite-size charge corrections, 15 runs: 2 to 4 s each on 4 vCPUs, summing to 35 s.", "Its runs, timed or not, include those on the perfect crystal, and the semilocal search for the defect's structures."]}}